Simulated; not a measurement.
{"series": "Ions by the loss of OEt from Sc(OEt)2X, in the gas", "what_changes": "the ligand X", "about": "These values are gathered from the members' own records, and the series may have further members that aren't given here. A pair of members is compared in the methods that have both. The methods disagree on it if two put it in opposite orders, each by more than any stated margin, and it's otherwise too close to tell if one is within that margin. Signs are counted likewise. A percentage is null where the mean size is within the margin. Agreement between methods doesn't show that they're right.", "quantities": [{"quantity": "the threshold at 0 K of dissociative attachment, with the electron on what is lost, in eV", "methods_and_checks": ["A threshold is the least energy that an electron has to bring for the parts at rest, with no barrier or resonance calculated, and a negative one means that the step gives out energy. Single points in PySCF, in a triple-zeta basis with diffuse functions (quadruple zeta for CCSD(T)), on ωB97X-D3(BJ) structures, with a shared spin–orbit shift and, unless the value is vertical, zero-point energy. A member may never have been made. Each ion has the lowest form that any start reached. Other isomers weren't searched for, and may lie lower. Thresholds of attachment aren't checked against measurements."], "members": [{"member": "e⁻ + Sc(NH2)(OEt)2 → Sc(NH2)(OEt) + OEt⁻ (X = NH2, amido)", "ωB97M-V": 3.42, "PBE0-D3(BJ)": 3.32, "r²SCAN-D4": 3.31, "B2GP-PLYP-D3(BJ)": 3.47, "CCSD(T)": 3.53}, {"member": "e⁻ + Sc(OH)(OEt)2 → Sc(OH)(OEt) + OEt⁻ (X = OH, hydroxo)", "ωB97M-V": 3.28, "PBE0-D3(BJ)": 3.19, "r²SCAN-D4": 3.18, "B2GP-PLYP-D3(BJ)": 3.33, "CCSD(T)": 3.4}, {"member": "e⁻ + Sc(OEt)3 → Sc(OEt)2 + OEt⁻ (X = OEt, ethoxo)", "ωB97M-V": 3.27, "PBE0-D3(BJ)": 3.17, "r²SCAN-D4": 3.15, "B2GP-PLYP-D3(BJ)": 3.32}], "agreement": {"margin": 0.05, "all methods": {"on_each_member's_sign": {"agree": 3, "disagree": 0}, "on_each_pair's_order": {"agree": 2, "disagree": 0, "too_close_to_tell": 1}}, "PBE0-D3(BJ) against ωB97M-V": {"on_each_member's_sign": {"agree": 3, "disagree": 0}, "on_each_pair's_order": {"agree": 2, "disagree": 0, "too_close_to_tell": 1}, "mean_difference": -0.0967, "mean_absolute_difference_as_percent_of_the_mean_size": 2.9, "mean_absolute_difference_in_changes_between_members_as_percent_of_their_mean_size": 6.7}, "r²SCAN-D4 against ωB97M-V": {"on_each_member's_sign": {"agree": 3, "disagree": 0}, "on_each_pair's_order": {"agree": 2, "disagree": 0, "too_close_to_tell": 1}, "mean_difference": -0.11, "mean_absolute_difference_as_percent_of_the_mean_size": 3.3, "mean_absolute_difference_in_changes_between_members_as_percent_of_their_mean_size": 13.3}, "B2GP-PLYP-D3(BJ) against ωB97M-V": {"on_each_member's_sign": {"agree": 3, "disagree": 0}, "on_each_pair's_order": {"agree": 2, "disagree": 0, "too_close_to_tell": 1}, "mean_difference": 0.05, "mean_absolute_difference_as_percent_of_the_mean_size": 1.5, "mean_absolute_difference_in_changes_between_members_as_percent_of_their_mean_size": 0.0}, "CCSD(T) against ωB97M-V": {"on_each_member's_sign": {"agree": 2, "disagree": 0}, "on_each_pair's_order": {"agree": 1, "disagree": 0}, "mean_difference": 0.115, "mean_absolute_difference_as_percent_of_the_mean_size": 3.4, "mean_absolute_difference_in_changes_between_members_as_percent_of_their_mean_size": 7.1}}}, {"quantity": "the threshold at 0 K of dissociative ionisation, in eV", "methods_and_checks": ["A threshold is the least energy that an electron has to bring for the parts at rest, with no barrier or resonance calculated, and a negative one means that the step gives out energy. Single points in PySCF, in a triple-zeta basis with diffuse functions (quadruple zeta for CCSD(T)), on ωB97X-D3(BJ) structures, with a shared spin–orbit shift and, unless the value is vertical, zero-point energy. A member may never have been made. Each ion has the lowest form that any start reached. Other isomers weren't searched for, and may lie lower. The check that follows covers only the members that are marked as within it. On 16 measured thresholds of dissociative ionisation (of halomethanes, three hydrides and three carbonyls), ωB97M-V is off by a mean of 0.25 eV (2.1%), which passes the limit of 3% that was set beforehand, as do its trends."], "members": [{"member": "e⁻ + Sc(NH2)(OEt)2 → Sc(NH2)(OEt)⁺ + OEt + 2 e⁻ (X = NH2, amido)", "note": "OEt keeps 1 imaginary mode, of up to 64i cm⁻¹, which pushing the atoms that way didn't remove.", "ωB97M-V": 10.58, "PBE0-D3(BJ)": 10.42, "r²SCAN-D4": 10.34, "B2GP-PLYP-D3(BJ)": 10.75, "CCSD(T)": 10.9}, {"member": "e⁻ + Sc(OH)(OEt)2 → Sc(OH)(OEt)⁺ + OEt + 2 e⁻ (X = OH, hydroxo)", "note": "OEt keeps 1 imaginary mode, of up to 64i cm⁻¹, which pushing the atoms that way didn't remove.", "ωB97M-V": 10.58, "PBE0-D3(BJ)": 10.43, "r²SCAN-D4": 10.35, "B2GP-PLYP-D3(BJ)": 10.74, "CCSD(T)": 10.89}, {"member": "e⁻ + Sc(OEt)3 → Sc(OEt)2⁺ + OEt + 2 e⁻ (X = OEt, ethoxo)", "note": "OEt keeps 1 imaginary mode, of up to 64i cm⁻¹, which pushing the atoms that way didn't remove.", "ωB97M-V": 10.4, "PBE0-D3(BJ)": 10.23, "r²SCAN-D4": 10.15, "B2GP-PLYP-D3(BJ)": 10.53}], "agreement": {"margin": 0.05, "all methods": {"on_each_member's_sign": {"agree": 3, "disagree": 0}, "on_each_pair's_order": {"agree": 2, "disagree": 0, "too_close_to_tell": 1}}, "PBE0-D3(BJ) against ωB97M-V": {"on_each_member's_sign": {"agree": 3, "disagree": 0}, "on_each_pair's_order": {"agree": 2, "disagree": 0, "too_close_to_tell": 1}, "mean_difference": -0.16, "mean_absolute_difference_as_percent_of_the_mean_size": 1.5, "mean_absolute_difference_in_changes_between_members_as_percent_of_their_mean_size": 11.1}, "r²SCAN-D4 against ωB97M-V": {"on_each_member's_sign": {"agree": 3, "disagree": 0}, "on_each_pair's_order": {"agree": 2, "disagree": 0, "too_close_to_tell": 1}, "mean_difference": -0.24, "mean_absolute_difference_as_percent_of_the_mean_size": 2.3, "mean_absolute_difference_in_changes_between_members_as_percent_of_their_mean_size": 11.1}, "B2GP-PLYP-D3(BJ) against ωB97M-V": {"on_each_member's_sign": {"agree": 3, "disagree": 0}, "on_each_pair's_order": {"agree": 2, "disagree": 0, "too_close_to_tell": 1}, "mean_difference": 0.153, "mean_absolute_difference_as_percent_of_the_mean_size": 1.5, "mean_absolute_difference_in_changes_between_members_as_percent_of_their_mean_size": 22.2}, "CCSD(T) against ωB97M-V": {"on_each_member's_sign": {"agree": 2, "disagree": 0}, "on_each_pair's_order": {"agree": 0, "disagree": 0, "too_close_to_tell": 1}, "mean_difference": 0.315, "mean_absolute_difference_as_percent_of_the_mean_size": 3.0, "mean_absolute_difference_in_changes_between_members_as_percent_of_their_mean_size": null}}}, {"quantity": "the threshold at 0 K of dissociative attachment, with the electron on what remains, in eV", "methods_and_checks": ["A threshold is the least energy that an electron has to bring for the parts at rest, with no barrier or resonance calculated, and a negative one means that the step gives out energy. Single points in PySCF, in a triple-zeta basis with diffuse functions (quadruple zeta for CCSD(T)), on ωB97X-D3(BJ) structures, with a shared spin–orbit shift and, unless the value is vertical, zero-point energy. A member may never have been made. Each ion has the lowest form that any start reached. Other isomers weren't searched for, and may lie lower. Thresholds of attachment aren't checked against measurements."], "members": [{"member": "e⁻ + Sc(NH2)(OEt)2 → Sc(NH2)(OEt)⁻ + OEt (X = NH2, amido)", "note": "OEt keeps 1 imaginary mode, of up to 64i cm⁻¹, which pushing the atoms that way didn't remove.", "ωB97M-V": 4.31, "PBE0-D3(BJ)": 4.21, "r²SCAN-D4": 4.32, "B2GP-PLYP-D3(BJ)": 4.43, "CCSD(T)": 4.34}, {"member": "e⁻ + Sc(OH)(OEt)2 → Sc(OH)(OEt)⁻ + OEt (X = OH, hydroxo)", "note": "OEt keeps 1 imaginary mode, of up to 64i cm⁻¹, which pushing the atoms that way didn't remove.", "ωB97M-V": 4.18, "PBE0-D3(BJ)": 4.1, "r²SCAN-D4": 4.2, "B2GP-PLYP-D3(BJ)": 4.31, "CCSD(T)": 4.24}, {"member": "e⁻ + Sc(OEt)3 → Sc(OEt)2⁻ + OEt (X = OEt, ethoxo)", "note": "OEt keeps 1 imaginary mode, of up to 64i cm⁻¹, which pushing the atoms that way didn't remove.", "ωB97M-V": 4.15, "PBE0-D3(BJ)": 4.07, "r²SCAN-D4": 4.15, "B2GP-PLYP-D3(BJ)": 4.3}], "agreement": {"margin": 0.05, "all methods": {"on_each_member's_sign": {"agree": 3, "disagree": 0}, "on_each_pair's_order": {"agree": 2, "disagree": 0, "too_close_to_tell": 1}}, "PBE0-D3(BJ) against ωB97M-V": {"on_each_member's_sign": {"agree": 3, "disagree": 0}, "on_each_pair's_order": {"agree": 2, "disagree": 0, "too_close_to_tell": 1}, "mean_difference": -0.0867, "mean_absolute_difference_as_percent_of_the_mean_size": 2.1, "mean_absolute_difference_in_changes_between_members_as_percent_of_their_mean_size": 12.5}, "r²SCAN-D4 against ωB97M-V": {"on_each_member's_sign": {"agree": 3, "disagree": 0}, "on_each_pair's_order": {"agree": 2, "disagree": 0, "too_close_to_tell": 1}, "mean_difference": 0.01, "mean_absolute_difference_as_percent_of_the_mean_size": 0.2, "mean_absolute_difference_in_changes_between_members_as_percent_of_their_mean_size": 12.5}, "B2GP-PLYP-D3(BJ) against ωB97M-V": {"on_each_member's_sign": {"agree": 3, "disagree": 0}, "on_each_pair's_order": {"agree": 2, "disagree": 0, "too_close_to_tell": 1}, "mean_difference": 0.133, "mean_absolute_difference_as_percent_of_the_mean_size": 3.2, "mean_absolute_difference_in_changes_between_members_as_percent_of_their_mean_size": 18.7}, "CCSD(T) against ωB97M-V": {"on_each_member's_sign": {"agree": 2, "disagree": 0}, "on_each_pair's_order": {"agree": 1, "disagree": 0}, "mean_difference": 0.045, "mean_absolute_difference_as_percent_of_the_mean_size": 1.1, "mean_absolute_difference_in_changes_between_members_as_percent_of_their_mean_size": 23.1}}}]}